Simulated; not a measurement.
{"formula": "BaYCuTe2S", "space_group": "Cmcm", "property": "Bader charges", "method": {"name": "r²SCAN+rVV10, with Bader's analysis of the density", "program": "our DFT code", "known_error": "In our tests on over 100 crystals, our DFT code's and VASP's mean charges of an element differed by 0.01 e in the median, and by about 0.3 e at most, in perchlorates, where our DFT code's match a calculation with all the electrons."}, "notes": ["A Bader charge is not an oxidation state: in a salt it's usually smaller, and in an alloy it also counts how the atoms share the space.", "Our own script averages the atoms' charges, and gives any maximum of the density on a bond between two like atoms of a non-metal or metalloid to those atoms.", "The values leave out spin–orbit coupling.", "The remaining notes are on the crystal's structure and ground state.", "r²SCAN+rVV10 puts Cu's and Ag's filled d levels too high, so such a compound's gap is typically 0.6 to 1.1 eV too narrow, and can close.", "With spin–orbit coupling a gap in r²SCAN+rVV10 is usually too narrow, so it needn't be nearer the real one than the gap without."], "values": {"mean_charges_e": {"Ba": 1.41, "Y": 1.89, "Cu": 0.28, "Te": -1.15, "S": -1.29}, "mean_basin_volumes_Å3": {"Ba": 26.9, "Y": 15.3, "Cu": 15.1, "Te": 40.4, "S": 27.4}}, "structure": {"cell": {"a": 4.253, "b": 14.665, "c": 10.612}, "sites": [["Ba", "4c", 0, 0.2783, 0.25], ["Y", "4a", 0, 0, 0], ["Cu", "4c", 0, 0.5241, 0.25], ["Te", "8f", 0, 0.3586, 0.5625], ["S", "4c", 0, 0.9431, 0.25]], "relaxed_in": "r²SCAN+rVV10", "starting_structure": "a calculated one from the Open Quantum Materials Database"}, "ground_state": {"method": "r²SCAN+rVV10", "program": "our DFT code", "energy_above_hull_meV_per_atom": 13, "magnetic_order": "none"}, "run_times": {"this_property": ["Our DFT code, r²SCAN+rVV10 single point with Bader charges (12 atoms, 120 k-points): 36 s on 4 vCPUs (AMD EPYC)."]}}